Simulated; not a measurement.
{"formula": "BiScTe3", "space_group": "R3m", "property": "point defect", "of": {"defect": "N on Te's site", "site": ["Te", "3a", 0, 0, 0.8221]}, "method": {"name": "r²SCAN+rVV10 supercell at one k-point, searched from several starting structures in PBEsol, corrected for its size, and set against HSE06's band edges", "program": "VASP 6.6.1, with our DFT code for the band edges and the permittivity, and pydefect 0.10.1 for the correction", "known_error": "Twenty-four acceptors' levels were 0.26 eV from measured ones on average, and mostly too deep; formation energies were 0.5 eV off for Schottky and Frenkel pairs, nearly all in halides, and a like calculation of neutral oxygen vacancies was 0.8 eV off."}, "notes": ["N₂ is taken as no richer than at 1000 K and 1 bar, and all else is at 0 K.", "Only the nearest neighbours are listed, so longer bonds may be left out.", "The remaining notes are on the crystal's structure and ground state.", "Without spin–orbit coupling, the gap in r²SCAN+rVV10 of a compound of Pb, Bi or Po can be far wider than the real one, as it is in PbTe and Bi₂Te₃.", "With spin–orbit coupling a gap in r²SCAN+rVV10 is usually too narrow, so it needn't be nearer the real one than the gap without."], "caution": "Some of these results are doubtful; see the notes after them.", "values": {"host_band_gap_eV": 1.29, "stable_charges": [0, -1], "transition_levels": [{"charges": "0/-1", "above_valence_band_eV": 0.01, "below_conduction_band_eV": 1.28, "kind": "shallow acceptor"}], "formation_energy_with_fermi_level_at_valence_band_top_eV": {"0": 1.72, "-1": 1.73}, "formation_energy_with_fermi_level_in_mid_gap_eV": 1.09, "growth_for_these_energies": {"favours_the_defect": "most", "chemical_potentials_from_elements_at_0_K_eV": {"N": -1.03, "Te": -0.08}, "in_equilibrium_with": ["the phases into which the crystal would decompose, in its place", "N₂ gas at 1000 K and 1 bar", "solid Sc₂Te₃ from the Materials Project", "solid ScN from the Materials Project"]}}, "structure": {"cell": {"a": 4.248, "c": 30.965}, "sites": [["Bi", "3a", 0, 0, 0], ["Sc", "3a", 0, 0, 0.2038], ["Te", "3a", 0, 0, 0.3895], ["Te", "3a", 0, 0, 0.5946], ["Te", "3a", 0, 0, 0.8221]], "relaxed_in": "r²SCAN+rVV10", "starting_structure": "a calculated one, made by putting other elements into a structure from the Materials Project or the Crystallography Open Database and relaxing it with the learned potential PET-OMat"}, "ground_state": {"method": "r²SCAN+rVV10", "program": "our DFT code", "energy_above_hull_meV_per_atom": 23, "magnetic_order": "none"}, "notes_on_the_results": {"notes": ["Charges from +1 to −1 were calculated, in a supercell of 50 atoms whose images lie 11.2 Å apart. There, at one mean-value k-point, away from Γ, VASP relaxed eleven defect structures with PBEsol, and then, with r²SCAN+rVV10, the best at each charge that the defect held. A relaxation stops, often at its first step in the second functional, once it is predicted to gain under 4 meV more in the first or 8 meV in the second, and that gain is counted. One that runs out of steps may have up to 50 meV left. The size correction (after Kumagai and Oba) uses a static permittivity of 17 to 43 by axis. Of three sites it is on the one that is lowest at a charge of −1, by 0.82 and 1.70 eV in PBEsol. Its other charges were started only there, and on another site its levels may differ.", "Aligned by the mean electrostatic potential, HSE06's valence-band top lies 0.11 eV below r²SCAN+rVV10's, and its conduction-band bottom 0.17 eV above r²SCAN+rVV10's, whose gap is 1.01 eV with the supercell's settings. Spin–orbit coupling is left out, and may narrow that gap by up to about 1 eV. Unless it is said below, a deep level stays put while those edges move, so its depth changes by that edge's shift.", "The level (0/−1) is shallow: no deeper state of its hole was found by a search that began in PBEsol, and a hydrogen-like model with a calculated band mass of 0.59 free-electron masses binds it by under 0.01 eV.", "At a charge of −1, it has 3 Sc at 2.01 Å, where Te had 3 Sc at 2.87 Å, and lies 0.9 Å off the site.", "These energies put the crystal 23 meV per atom above its competing phases of other formulas, which is within the functional's error, so it is taken as level with them, which narrows the chemical potentials' range or fixes them.", "With the Fermi level at the valence-band top, the formation energy is 4.51 eV at a charge of +1. By these runs that charge is never stable, and in a larger cell the defect may not keep it."]}, "run_times": {"this_property": ["Our DFT code, r²SCAN single point, 2 runs (5 atoms): 5 s (64 k-points) and 17 s (338 k-points) on 4 vCPUs (Intel Xeon).", "Our DFT code, r²SCAN single point with band energies, 5 runs (5 atoms): from 4 s (121 k-points, bands at 4 k-points) to 8 s (64 k-points, bands at 49 k-points) on 4 vCPUs, summing to 30 s.", "Our DFT code, HSE06 single point with band energies (5 atoms, 100 k-points, bands at 3 k-points): 93 s on 16 vCPUs (AMD EPYC).", "Our DFT code, r²SCAN DFPT Γ-point phonons, permittivity and Born charges with their ground state (5 atoms, 169 k-points, further k-points of its own for the field's response): 38 s on 16 vCPUs (AMD EPYC).", "pydefect, finite-size charge corrections, 10 runs: 2 to 3 s each on 4 vCPUs (AMD EPYC), summing to 26 s.", "Its runs, timed or not, include those on the perfect crystal, and any on an element, but not those behind its hull of competing phases."]}}